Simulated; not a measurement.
{"material": "Os(0001) on PtCoO₂(01−12) (delafossite structure)", "family": "metal films on metallic oxides", "design": {"metal": "Os(0001)", "substrate": "PtCoO2(01-12)"}, "interface": "Os(0001) on PtCoO₂(01−12) (delafossite structure)", "metal_structure": "hcp", "model": "A clean film on a clean face, at 0 K. It is strained to a common cell with at least six of its atoms to a layer, and never to a smaller one or a multiple of that, even where the two lattices match, so it usually meets the face at many different sites. The work of adhesion is the work to part them, or twice the metal's surface energy if that is less. The contact angle follows from it by the Young–Dupré equation.", "method": "r²SCAN+rVV10 with PAW at 450 eV, in the DFT code. The learned potential PET-MAD searched for the face's reconstruction and the film's placing, and DFT relaxed the lowest that it found, with the ceramic's lower half held and the film's outer layers rigid. There is no dipole correction. Each material's crystal and surface energy, and an insulator's band edges, were calculated once beforehand, and aren't among this design's timed runs.", "check_against_measurements": {"summary": "No measurement of wetting was found for these crystals, so the values are unchecked. On insulating oxides and halides, the same method's changes were 0.73 J/m² off, against 0.84 for predicting none.", "properties": {}}, "known_limit": "The work to part is the strained film's, while the metal's surface energy is the unstrained one. The contact angle, the cap on the work of adhesion and any interface energy therefore mix the two, and may be biased where the strain changes the film's area by over 5%, as it does in this cell. The size of that bias wasn't calculated. There is no Hubbard U, and no spin unless the metal is a magnet, so the oxide's metal ions at the cut face may be poorly described.", "work_of_adhesion_J_per_m2": 2.64, "work_to_part_J_per_m2": 2.64, "work_to_part_before_sides_relax_J_per_m2": 2.99, "work_to_part_by_PET_MAD_J_per_m2": 2.06, "contact_angle_degrees": 106, "metal_surface_energy_J_per_m2": 3.64, "ceramic_surface_energy_mean_of_both_faces_J_per_m2": 1.89, "first_layer_above_highest_ceramic_atom_angstrom": 1.98, "first_layer_to_nearest_ceramic_atom": {"Os–O": {"least_angstrom": 2.06, "mean_angstrom": 2.7}, "Os–Co": {"least_angstrom": 2.48, "mean_angstrom": 3.12}, "Os–Pt": {"least_angstrom": 2.64, "mean_angstrom": 3.17}}, "in_the_top_angstrom_of_a_cell_of_the_bare_face": "1 O, 1 Co and 1 Pt", "area_angstrom2": 69.0, "film_principal_strains": [-0.0445, -0.0673], "angle_as_laid_between_film_shortest_in_plane_bond_and_face_shortest_repeat_degrees": 23.6, "k_mesh": [4, 3, 1], "crystals": ["PtCoO₂ is indexed in R-3m, with a = 2.811 Å, c = 17.763 Å, as DFT relaxed it. It started from the Materials Project's entry mp-19210, which PET-MAD relaxed first."], "structure_relaxed_by_PET_MAD": {"cell_angstrom": [[2.811, 6.14, 0.0], [-8.434, 6.14, 0.0], [0.0, 0.0, 27.68]], "elements": ["O", "O", "O", "O", "Co", "Co", "Co", "Co", "Pt", "Pt", "Pt", "Pt", "O", "O", "O", "O", "O", "O", "O", "O", "Co", "Co", "Co", "Co", "Pt", "Pt", "Pt", "Pt", "O", "O", "O", "O", "O", "O", "O", "O", "Co", "Co", "Co", "Co", "Pt", "Pt", "Pt", "Pt", "O", "O", "O", "O", "O", "O", "O", "O", "Co", "Co", "Co", "Co", "Pt", "Pt", "Pt", "Pt", "O", "O", "O", "O", "Os", "Os", "Os", "Os", "Os", "Os", "Os", "Os", "Os", "Os", "Os", "Os", "Os", "Os", "Os", "Os", "Os", "Os", "Os", "Os", "Os", "Os", "Os", "Os", "Os", "Os", "Os", "Os", "Os", "Os", "Os", "Os", "Os", "Os", "Os", "Os", "Os", "Os", "Os", "Os", "Os", "Os", "Os", "Os", "Os", "Os", "Os", "Os"], "positions_angstrom": [[-5.624, 9.327, 5.5], [-2.812, 9.327, 5.5], [-0.001, 3.188, 5.5], [-2.812, 3.188, 5.5], [-4.218, 10.397, 6.016], [-4.218, 4.258, 6.016], [1.405, 4.258, 6.016], [-1.407, 4.258, 6.016], [-5.624, 7.451, 6.072], [-2.812, 7.451, 6.072], [-0.001, 1.312, 6.072], [-0.001, 7.451, 6.072], [-5.623, 11.619, 6.495], [-5.623, 5.479, 6.495], [-0.001, 5.479, 6.495], [-2.812, 5.479, 6.495], [-4.217, 9.992, 7.828], [-4.217, 3.852, 7.828], [1.406, 3.852, 7.828], [-1.406, 3.852, 7.828], [-5.623, 11.143, 8.325], [-5.623, 5.004, 8.325], [0.0, 5.004, 8.325], [-2.811, 5.004, 8.325], [-4.217, 8.072, 8.358], [-1.405, 8.072, 8.358], [-7.028, 8.072, 8.358], [-1.405, 1.933, 8.358], [-4.217, 6.148, 8.867], [-1.406, 6.148, 8.867], [-7.028, 6.148, 8.867], [1.406, 6.148, 8.867], [-5.625, 10.637, 10.15], [-5.612, 4.511, 10.162], [-0.009, 4.505, 10.162], [-2.804, 4.517, 10.171], [-7.029, 5.637, 10.686], [-4.206, 5.657, 10.703], [1.4, 5.636, 10.693], [-1.405, 5.667, 10.713], [-5.62, 8.7, 10.659], [-2.797, 8.718, 10.676], [-0.015, 2.568, 10.67], [-2.81, 2.584, 10.697], [-5.624, 6.78, 11.213], [-2.807, 6.811, 11.217], [-0.009, 0.633, 11.207], [0.011, 6.795, 11.243], [-7.042, 5.096, 12.499], [-4.193, 5.156, 12.552], [1.403, 5.103, 12.523], [-1.4, 5.205, 12.568], [-5.645, 6.222, 13.079], [-2.816, 6.318, 13.155], [-0.006, 0.103, 13.071], [0.055, 6.295, 13.125], [-4.257, 9.329, 13.001], [-4.209, 3.234, 13.068], [1.397, 3.164, 12.98], [-1.372, 3.287, 13.039], [-4.323, 7.421, 13.582], [-1.33, 7.431, 13.588], [-7.059, 7.346, 13.493], [-1.328, 1.355, 13.528], [-0.304, 9.705, 15.575], [-0.602, 7.125, 15.566], [2.057, 10.703, 15.592], [-2.42, 11.22, 15.543], [-2.64, 8.706, 15.669], [-0.078, 12.225, 15.646], [-4.51, 12.797, 15.435], [-4.767, 10.207, 15.587], [-2.114, 13.788, 15.618], [-6.664, 14.282, 15.532], [-6.86, 11.729, 15.61], [-4.287, 15.35, 15.621], [-0.94, 11.037, 17.786], [-1.161, 8.492, 17.771], [1.411, 12.065, 17.768], [-3.05, 12.578, 17.708], [-3.286, 10.034, 17.759], [-0.703, 13.601, 17.795], [-5.16, 14.104, 17.715], [-5.382, 11.566, 17.774], [-2.81, 15.137, 17.76], [1.183, 9.506, 17.759], [-7.501, 13.096, 17.728], [-4.915, 16.672, 17.773], [-0.309, 9.686, 20.025], [-0.543, 7.128, 20.025], [2.034, 10.71, 20.025], [-2.417, 11.221, 20.025], [-2.652, 8.663, 20.025], [-0.074, 12.244, 20.025], [-4.526, 12.756, 20.025], [-4.76, 10.198, 20.025], [-2.183, 13.779, 20.025], [-6.634, 14.291, 20.025], [-6.869, 11.733, 20.025], [-4.292, 15.314, 20.025], [-0.934, 11.051, 22.18], [-1.168, 8.492, 22.18], [1.409, 12.074, 22.18], [-3.042, 12.586, 22.18], [-3.276, 10.027, 22.18], [-0.699, 13.609, 22.18], [-5.151, 14.12, 22.18], [-5.385, 11.562, 22.18], [-2.808, 15.144, 22.18], [1.175, 9.516, 22.18], [-7.493, 13.097, 22.18], [-4.916, 16.679, 22.18]]}, "structure_relaxed_by_DFT": {"cell_angstrom": [[2.811, 6.14, 0.0], [-8.434, 6.14, 0.0], [0.0, 0.0, 27.68]], "elements": ["O", "O", "O", "O", "Co", "Co", "Co", "Co", "Pt", "Pt", "Pt", "Pt", "O", "O", "O", "O", "O", "O", "O", "O", "Co", "Co", "Co", "Co", "Pt", "Pt", "Pt", "Pt", "O", "O", "O", "O", "O", "O", "O", "O", "Co", "Co", "Co", "Co", "Pt", "Pt", "Pt", "Pt", "O", "O", "O", "O", "O", "O", "O", "O", "Co", "Co", "Co", "Co", "Pt", "Pt", "Pt", "Pt", "O", "O", "O", "O", "Os", "Os", "Os", "Os", "Os", "Os", "Os", "Os", "Os", "Os", "Os", "Os", "Os", "Os", "Os", "Os", "Os", "Os", "Os", "Os", "Os", "Os", "Os", "Os", "Os", "Os", "Os", "Os", "Os", "Os", "Os", "Os", "Os", "Os", "Os", "Os", "Os", "Os", "Os", "Os", "Os", "Os", "Os", "Os", "Os", "Os", "Os", "Os"], "positions_angstrom": [[-5.624, 9.327, 5.5], [-2.812, 9.327, 5.5], [-0.001, 3.188, 5.5], [-2.812, 3.188, 5.5], [-4.218, 10.397, 6.016], [-4.218, 4.258, 6.016], [1.405, 4.258, 6.016], [-1.407, 4.258, 6.016], [-5.624, 7.451, 6.072], [-2.812, 7.451, 6.072], [-0.001, 1.312, 6.072], [-0.001, 7.451, 6.072], [-5.623, 11.619, 6.495], [-5.623, 5.479, 6.495], [-0.001, 5.479, 6.495], [-2.812, 5.479, 6.495], [-4.217, 9.992, 7.828], [-4.217, 3.852, 7.828], [1.406, 3.852, 7.828], [-1.406, 3.852, 7.828], [-5.623, 11.143, 8.325], [-5.623, 5.004, 8.325], [0.0, 5.004, 8.325], [-2.811, 5.004, 8.325], [-4.217, 8.072, 8.358], [-1.405, 8.072, 8.358], [-7.028, 8.072, 8.358], [-1.405, 1.933, 8.358], [-4.217, 6.148, 8.867], [-1.406, 6.148, 8.867], [-7.028, 6.148, 8.867], [1.406, 6.148, 8.867], [-5.627, 10.632, 10.152], [-5.614, 4.504, 10.164], [-0.01, 4.502, 10.164], [-2.809, 4.513, 10.172], [-7.029, 5.636, 10.681], [-4.21, 5.654, 10.704], [1.4, 5.637, 10.69], [-1.41, 5.666, 10.71], [-5.619, 8.698, 10.66], [-2.801, 8.714, 10.675], [-0.016, 2.57, 10.67], [-2.813, 2.587, 10.703], [-5.628, 6.781, 11.206], [-2.81, 6.808, 11.211], [-0.008, 0.639, 11.193], [0.008, 6.798, 11.227], [-7.044, 5.105, 12.484], [-4.204, 5.157, 12.546], [1.402, 5.111, 12.511], [-1.405, 5.208, 12.556], [-5.648, 6.222, 13.083], [-2.826, 6.324, 13.16], [-0.008, 0.105, 13.054], [0.046, 6.291, 13.106], [-4.27, 9.329, 12.986], [-4.213, 3.22, 13.058], [1.398, 3.169, 12.973], [-1.367, 3.278, 13.014], [-4.336, 7.43, 13.576], [-1.322, 7.43, 13.586], [-7.063, 7.351, 13.492], [-1.329, 1.35, 13.514], [-0.296, 9.687, 15.529], [-0.589, 7.106, 15.553], [2.059, 10.689, 15.554], [-2.424, 11.221, 15.54], [-2.634, 8.704, 15.638], [-0.072, 12.207, 15.63], [-4.504, 12.766, 15.4], [-4.763, 10.191, 15.566], [-2.114, 13.763, 15.606], [-6.66, 14.271, 15.526], [-6.852, 11.719, 15.602], [-4.282, 15.327, 15.612], [-0.931, 11.027, 17.762], [-1.158, 8.479, 17.746], [1.421, 12.052, 17.748], [-3.041, 12.562, 17.719], [-3.278, 10.019, 17.744], [-0.693, 13.588, 17.772], [-5.147, 14.095, 17.727], [-5.376, 11.555, 17.755], [-2.811, 15.131, 17.748], [1.188, 9.5, 17.735], [-7.488, 13.083, 17.716], [-4.911, 16.663, 17.735], [-0.302, 9.679, 19.963], [-0.536, 7.12, 19.963], [2.041, 10.702, 19.963], [-2.41, 11.214, 19.963], [-2.645, 8.655, 19.963], [-0.068, 12.237, 19.963], [-4.519, 12.748, 19.963], [-4.753, 10.19, 19.963], [-2.176, 13.772, 19.963], [-6.628, 14.283, 19.963], [-6.862, 11.725, 19.963], [-4.285, 15.306, 19.963], [-0.927, 11.043, 22.119], [-1.161, 8.485, 22.119], [1.416, 12.066, 22.119], [-3.035, 12.578, 22.119], [-3.27, 10.02, 22.119], [-0.692, 13.601, 22.119], [-5.144, 14.113, 22.119], [-5.378, 11.555, 22.119], [-2.801, 15.136, 22.119], [1.182, 9.508, 22.119], [-7.486, 13.09, 22.119], [-4.909, 16.671, 22.119]]}, "run_times": ["search of a film's placings with PET-MAD (112 atoms): 75 s on 16 vCPUs (AMD EPYC).", "r²SCAN+rVV10 relaxation of a slab, 5 runs (48 to 112 atoms): 63 to 399 s each on 16 vCPUs (AMD EPYC, Intel Xeon)."]}